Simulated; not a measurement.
{"formula": "Y2TiRh4P3", "space_group": "P-4m2", "property": "optical response and colour of a metal", "method": {"name": "r²SCAN", "program": "dft", "known_error": "In our tests on 21 metals, its reflectance near 633 nm missed the measured one by 4 percentage points in the median, but by 19 to 28 in copper, TiN and AuAl₂, and in an earlier test by 38 in VN."}, "notes": ["The spectrum is that of independent particles, without local fields or spin–orbit coupling. The free electrons' damping isn't calculated, but taken as 0.1 eV. The transitions between bands are smeared by 0.1 eV, and their lifetimes, which would smooth peaks and dips, are left out.", "A reflectance is a flat surface's at normal incidence, and the colour is that of its mirror reflection in daylight. They and ε are means over polarisations. The film is free-standing and has that mean ε, and the sunlight is AM1.5G. The sphere is far smaller than the wavelength, and a value for a range is a mean over photon energy. The dip is the lowest clear local minimum from 390 to 750 nm, and its place is only rough.", "The lowest plasmon is taken as the first energy at which ε₁ rises through zero with an ε₂ under 2, or under 5 if that zero is sharp. The strongest peak of energy loss can lie far higher. Over 8 eV ε₁ often grazes zero, so the plasmon can be many eV wide, and another zero could have counted. Its energy hasn't been tested against measurement."], "values": {"unscreened_plasma_energy_of_free_electrons_eV": 2.14, "least_unscreened_plasma_energy_over_polarisations_eV": 2.09, "polarisation_of_plasmon_and_onset": "none, as they are those of the mean ε", "lowest_plasmon_eV": 18.52, "interband_onset_eV": null, "reflectance_percent": {"450 nm": 48, "550 nm": 50, "633 nm": 44, "650 nm": 43}, "permittivity_at_633_nm": {"ε1": 12, "ε2": 15}, "dip_in_reflectance": {"wavelength_nm": 660, "reflectance_percent": 43}, "interband_ε2": {"0.5 eV": 45, "0.75 eV": 30, "1 eV": 21, "1.25 eV": 17, "1.5 eV": 17, "2 eV": 16, "3 eV": 16, "5 eV": 8.6}, "colour_CIELAB": {"L*": 75, "a*": -3, "b*": 1, "C*": 3}, "sunlight_absorbed_by_an_opaque_piece_percent": 52, "daylight_through_a_10_nm_film_percent": 24, "width_of_hyperbolic_range_eV": 0.0, "absorption_of_a_small_sphere_in_water_um2_per_um3": {"400 to 700 nm": 11, "700 to 1350 nm": 5.1}, "mean_interband_ε2_from_800_to_2500_nm": 25}, "structure": {"cell": {"a": 3.943, "c": 10.462}, "sites": [["Y", "2g", 0, 0.5, 0.2685], ["Ti", "1a", 0, 0, 0], ["Rh", "1c", 0.5, 0.5, 0.5], ["Rh", "1d", 0, 0, 0.5], ["Rh", "2g", 0, 0.5, 0.8584], ["P", "1b", 0.5, 0.5, 0], ["P", "2g", 0, 0.5, 0.6363]], "relaxed_in": "r²SCAN", "starting_structure": "a calculated one from the Alexandria database"}, "ground_state": {"method": "r²SCAN", "program": "dft", "energy_above_hull_meV_per_atom": 59, "magnetic_order": "none"}, "notes_on_the_results": {"notes": ["The free electrons' plasma energy is 2.14 eV (2.2 across c and 2.1 along c). The mean ε₁ first rises through zero at 0.45 eV, but with an ε₂ of 50 that is too damped to count as a plasmon. The lowest zero that is sharp, or has little loss, is the plasmon at 18.52 eV.", "Up to 8 eV, the mean ε₂ of the transitions between bands has a local peak of 20 at 2.2 eV. It is already over 1 at 0.3 eV, the lowest energy that is looked at, so no onset is given. A clear window, in which it stays under 1 just above the plasmon, is looked for only where the plasmon lies under 5 eV.", "At 633 nm, depending on the polarisation, it reflects 41% across c and 49% along c, a contrast of 9 points by the unrounded values.", "The absorption of a small sphere of it in water has no strong, clear peak between 0.5 and 5 eV, but rises to 51 μm² per μm³ by 5 eV. The sphere's plasmon needs ε₁ near −3.5 and a small ε₂.", "From 0.3 eV, the lowest energy that is looked at, to 0.83 eV, ε₁ is negative for one polarisation and positive for another, and that is the widest of several such stretches. But to count as hyperbolic it has to be larger in size than ε₂ in both, and no such range is 0.05 eV wide. Within that stretch it comes nearest at 0.40 eV, where ε is −24 + 54i across c and 27 + 56i along c."]}, "run_times": {"this_property": ["r²SCAN single point with independent-particle optics (10 atoms, 384 k-points, 192-point k-mesh for the optics, 143 bands, k·p interpolation between the k-points): 84 s on 4 vCPUs (Intel Xeon)."]}}